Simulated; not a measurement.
{"series": "elimination from an adsorbed fragment, as the site changes (reaction: SiH₂Cl* + H* → SiH₂* + HCl(g); crystal: Si; face: (001)-2×1; cover of the other sites: H; site's atoms: Ge and Ge)", "what_changes": "the site", "about": "These values are gathered from the members' own records, and the series may have further members that aren't given here. A pair of members is compared in the methods that have both. The methods disagree on it if two put it in opposite orders, each by more than any stated margin, and it's otherwise too close to tell if one is within that margin. Signs are counted likewise. A percentage is null where the mean size is within the margin. Agreement between methods doesn't show that they're right.", "quantities": [{"quantity": "the reaction energy, in eV", "methods_and_checks": [{"for": ["at neighbouring atoms of two dimers in one row (Ge–SiH₂Cl and Ge–H)"], "about": "Plane-wave PAW DFT on slabs in the DFT code, with no zero-point terms. A learned potential proposed the structures, r²SCAN+rVV10 converged them, and any other method is a single point on those. This sort of step hasn't been checked against measurements. Where 17 of our saddles' energies from the gas were set against experiments, mostly for small molecules on silicon and metals, r²SCAN+rVV10 was off by 0.38 eV on average (70% of their mean size), and too low in 16. On the same structures the error was 0.30 eV (55%) in rev-vdW-DF2, 0.28 eV (51%) in RPBE. RPBE has no dispersion term, so can put a state that dispersion binds, as it does a large adsorbed molecule, far too high. The methods' agreement is therefore also counted without it. A value “on a cluster” is a hybrid's on the slab, corrected to the named method on a cluster that is cut from it, and so isn't independent of that hybrid's."}, {"for": ["at the two atoms of one dimer (Ge–SiH₂Cl and Ge–H)"], "about": "Plane-wave PAW DFT on slabs in the DFT code, with no zero-point terms. A learned potential proposed the structures, r²SCAN+rVV10 converged them, and any other method is a single point on those. This sort of step hasn't been checked against measurements. Where 17 of our saddles' energies from the gas were set against experiments, mostly for small molecules on silicon and metals, r²SCAN+rVV10 was off by 0.38 eV on average (70% of their mean size), and too low in 16. On the same structures the error was 0.30 eV (55%) in rev-vdW-DF2, 0.28 eV (51%) in RPBE. RPBE has no dispersion term, so can put a state that dispersion binds, as it does a large adsorbed molecule, far too high. The methods' agreement is therefore also counted without it."}], "members": [{"member": "at neighbouring atoms of two dimers in one row (Ge–SiH₂Cl and Ge–H)", "r²SCAN+rVV10": 1.87, "CCSD(T) on a cluster": 1.91, "HSE06-D3(BJ)": 1.85, "rev-vdW-DF2": 1.69, "RPBE": 1.49, "ωB97M-V": 1.97}, {"member": "at the two atoms of one dimer (Ge–SiH₂Cl and Ge–H)", "note": "Its own record lists a doubt.", "r²SCAN+rVV10": 1.98, "HSE06-D3(BJ)": 2.03, "rev-vdW-DF2": 1.85, "RPBE": 1.65, "ωB97M-V": 2.15}], "agreement": {"margin": 0.03, "all methods but CCSD(T) on a cluster and RPBE": {"on_each_member's_sign": {"agree": 2, "disagree": 0}, "on_each_pair's_order": {"agree": 1, "disagree": 0}}, "all methods": {"on_each_member's_sign": {"agree": 2, "disagree": 0}, "on_each_pair's_order": {"agree": 1, "disagree": 0}}, "HSE06-D3(BJ) against r²SCAN+rVV10": {"on_each_member's_sign": {"agree": 2, "disagree": 0}, "on_each_pair's_order": {"agree": 1, "disagree": 0}, "mean_difference": 0.015, "mean_absolute_difference_as_percent_of_the_mean_size": 1.8, "mean_absolute_difference_in_changes_between_members_as_percent_of_their_mean_size": 63.6}, "rev-vdW-DF2 against r²SCAN+rVV10": {"on_each_member's_sign": {"agree": 2, "disagree": 0}, "on_each_pair's_order": {"agree": 1, "disagree": 0}, "mean_difference": -0.155, "mean_absolute_difference_as_percent_of_the_mean_size": 8.1, "mean_absolute_difference_in_changes_between_members_as_percent_of_their_mean_size": 45.5}, "ωB97M-V against r²SCAN+rVV10": {"on_each_member's_sign": {"agree": 2, "disagree": 0}, "on_each_pair's_order": {"agree": 1, "disagree": 0}, "mean_difference": 0.135, "mean_absolute_difference_as_percent_of_the_mean_size": 7.0, "mean_absolute_difference_in_changes_between_members_as_percent_of_their_mean_size": 63.6}, "RPBE against r²SCAN+rVV10": {"on_each_member's_sign": {"agree": 2, "disagree": 0}, "on_each_pair's_order": {"agree": 1, "disagree": 0}, "mean_difference": -0.355, "mean_absolute_difference_as_percent_of_the_mean_size": 18.4, "mean_absolute_difference_in_changes_between_members_as_percent_of_their_mean_size": 45.5}}}]}